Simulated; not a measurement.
{"formula": "Sr3BiO6", "space_group": "R-3", "property": "surface energy and work function", "of": {"face": "(1 1 -2 3)", "terminations": ["Bi, with O at 0.19 Å beneath it as cut", "O, with 2 O at 0.28 Å beneath it as cut"]}, "method": {"name": "r²SCAN on a slab", "program": "dft", "known_error": "In our r²SCAN tests on four faces of Fe and Ni, work functions were 0.25 to 1.0 eV too low, and Fe's mean surface energy matched measurement; other magnets' are untested."}, "notes": ["The slab was started in the crystal's magnetic order, and no other was tried at the face.", "The surface stress is rough: in our test on one face of a metal, it went from 0.8 to 1.9 N/m with the mesh and the thickness.", "The cut breaks 10.7 Sr–O (2.46 to 2.62 Å) and 4.4 Bi–O (2.11 to 2.12 Å) bonds per nm², for the two new faces together.", "The slab's two sides differ, so its energy and stress are their means, and any pair of numbers is in the order of the terminations.", "The slab is bare and stoichiometric. A learned potential (PET-OMat) chose its cut and starting positions, from which r²SCAN relaxed it, with its middle held. A reconstruction may have been missed, and no other thickness was tried.", "The values leave out spin–orbit coupling.", "The remaining notes are on the crystal's structure and ground state.", "r²SCAN can give a metal moments that are too large, or that the real one lacks, and can choose the wrong order."], "caution": "Some of these results are doubtful; see the notes after them.", "values": {"mean_surface_energy_J_per_m2": 0.53, "work_function_eV": [4.67, 4.36], "mean_tensile_surface_stress_averaged_over_directions_N_per_m": 0.5, "outer_atoms_move_out_from_slab_middle_A": [{"Bi": -0.18}, {"O": -1.19}]}, "structure": {"cell": {"a": 10.123, "c": 11.816}, "sites": [["Sr", "18f", 0.0376, 0.2681, 0.2083], ["Bi", "3a", 0, 0, 0], ["Bi", "3b", 0, 0, 0.5], ["O", "18f", 0.0258, 0.1767, 0.8915], ["O", "18f", 0.0284, 0.191, 0.4066]], "relaxed_in": "r²SCAN", "starting_structure": "a calculated one from the Alexandria database", "slab": {"atoms": 80, "thickness_A": 12.4, "surface_cell": {"a": 7.05, "b": 15.96, "gamma": 89.2}}}, "ground_state": {"method": "r²SCAN", "program": "dft", "energy_above_hull_meV_per_atom": 91, "magnetic_order": "ferromagnetic"}, "notes_on_the_results": {"notes": ["Relaxing forms new O–O bonds of 1.36 Å.", "It moves O atoms by up to 2.2 Å, so the values are of a face that has rearranged, and may no longer end as it was cut.", "Another cut of this face gives 0.55 J/m², as the mean of its two sides.", "The remaining notes are on the crystal's structure and ground state.", "The crystal's carriers and moments are those of holes in its anions' p bands. A functional without exact exchange spreads such holes too far, and so can a hybrid on the same symmetric structure. A real crystal would probably trap them, on single anions or in bonds between two, and not be a magnetic metal."]}, "run_times": {"this_property": ["The learned potential PET-OMat, first guess at the structure, which DFT may not use (20 atoms): 9 s on 4 vCPUs (Intel Xeon).", "The learned potential PET-OMat, screening and relaxations of candidate slabs, 4 runs: from 75 s (at most 96 atoms, 1 face) to 4.5 min (at most 96 atoms, 12 faces) on 16 vCPUs, summing to 11 min.", "r²SCAN relaxation in a fixed cell, 2 runs (80 atoms, 18 k-points, spin-polarised, cell with vacuum): 7.2 min (10 steps) and 21 min (12 steps) on 16 vCPUs (AMD EPYC).", "r²SCAN single point (80 atoms, 32 k-points, spin-polarised, cell with vacuum): 9.1 min on 32 vCPUs (AMD EPYC).", "r²SCAN single point, 2 runs (spin-polarised): 6 s (20 atoms, 672 k-points) and 13 s (80 atoms, 32 k-points, cell with vacuum) on one H100 GPU.", "r²SCAN single point (40 atoms, 320 k-points, spin-polarised): 2.6 min on 16 vCPUs (AMD EPYC).", "r²SCAN relaxation in a fixed cell, 3 runs (spin-polarised, cell with vacuum): from 8.5 min (80 atoms, 18 k-points, 6 steps) to 18 min (60 atoms, 24 k-points, 14 steps) on 16 vCPUs (AMD EPYC), summing to 36 min.", "r²SCAN single point (80 atoms, 32 k-points, spin-polarised, cell with vacuum): 24 s on one H100 GPU.", "r²SCAN single point, 3 runs (spin-polarised): from 1.9 min (20 atoms, 624 k-points) to 9.3 min (60 atoms, 48 k-points, cell with vacuum) on 16 vCPUs (AMD EPYC), summing to 20 min.", "Together these used 31 vCPU-hours and 42 s of an H100.", "These runs were for 5 cuts of its faces together."]}}